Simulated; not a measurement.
{"formula": "ScHf2Pd3", "space_group": "Imma", "property": "Bader charges", "method": {"name": "r²SCAN, with Bader's analysis of the density", "program": "our DFT code", "known_error": "In our tests on over 100 crystals, our DFT code's and VASP's mean charges of an element differed by 0.01 e in the median, and by about 0.3 e at most, in perchlorates, where our DFT code's match a calculation with all the electrons."}, "notes": ["Sites are numbered by element in the order of the structure's list, and are given only where an element's atoms differ by 0.05 e or more.", "A Bader charge is not an oxidation state: in a salt it's usually smaller, and in an alloy it also counts how the atoms share the space.", "Our own script averages the atoms' charges, and gives any maximum of the density on a bond between two like atoms of a non-metal or metalloid to those atoms.", "Electrons between the atoms, as in an electride, count as an atom's unless the density has a maximum there.", "The values leave out spin–orbit coupling."], "values": {"mean_charges_e": {"Sc": 1.56, "Hf": 1.66, "Pd": -1.62}, "charges_of_unlike_sites_e": {"Pd1": -1.52, "Pd2": -1.68}, "mean_basin_volumes_Å3": {"Sc": 11.7, "Hf": 13.9, "Pd": 23.4}}, "structure": {"cell": {"a": 4.622, "b": 6.716, "c": 14.142}, "sites": [["Sc", "4e", 0, 0.25, 0.1726], ["Hf", "4e", 0, 0.25, 0.4931], ["Hf", "4e", 0, 0.25, 0.8321], ["Pd", "4a", 0, 0, 0], ["Pd", "8h", 0, 0.0224, 0.6531]], "relaxed_in": "r²SCAN", "starting_structure": "a calculated one from the Alexandria database"}, "ground_state": {"method": "r²SCAN", "program": "our DFT code", "energy_above_hull_meV_per_atom": 55, "magnetic_order": "none"}, "run_times": {"this_property": ["Our DFT code, r²SCAN single point with Bader charges (12 atoms, 432 k-points): 24 s on 16 vCPUs (Intel Xeon)."]}}